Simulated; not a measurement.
{"subject": "A step of wet etching: the Si–O bond of Si(CH₃)₂(OH)–OSiH₃, attacked in water by water, helped by NH₃, with 3 further water molecules", "context": "The cluster is a free molecule that stands for one site of a low-k organosilicate, with no lattice to hold it. The etchant is met in ammonia and the SC-1 clean. Clusters and etchants are crossed systematically, so this needn't be a workable etch, and one step's rate isn't a film's etch rate.", "cluster_smiles": "C[Si:1](C)(O)[O:2][SiH3]", "etchant_smiles": "[OH2:3].N", "numbered_atoms": "1 is the centre, 2 leaves it, and 3 or an atom like it attacks. Protons on N, O, S and halogens are free to move, so the names are of the starting forms.", "total_charge": 0, "method": {"search": "A learned potential (OrbMol-v2), with a correction for the solvent that we fitted to DFT, searched at random for the complexes, intermediates and saddles, with protons passing directly or by way of the other molecules. It kept only paths on which the named etchant breaks the named bond, though a water may bind the centre too, and which leave the cluster's other bonds whole. So an attack by another of the molecules, on another bond or on a capping group may be faster. Most of that search ran on a quicker network that we taught to copy the potential, which then refined the lowest. All structures are closed shells, so no path by way of radicals, or of the solid's own electrons and holes, was searched.", "structures_and_vibrations": "B3LYP-D4 in PySCF, in a C-PCM continuum of water with SMD's radii (but at least 2 Å for metals), then converged the lowest candidates, followed each saddle downhill to both its ends by relaxations in short steps, and gave the vibrations, by differences of its forces. Its basis is def2-SVP on H to F, and def2-TZVP on heavier atoms without the main groups' f functions, with diffuse functions on N, chalcogens and halogens. Every structure, vibration and energy here is from DFT or beyond. ", "energies": "Final energies are single points by PySCF, in the def2-TZVPD basis with density fitting, in SMD's continuum of water at 25 °C, with SMD18's radii for Br and I and at least 2 Å for each metal. Elements past Kr have def2's scalar-relativistic core potentials, and there is no other relativity, no spin–orbit coupling and no counterpoise correction. The second continuum is C-PCM, with 1.2 times the van der Waals radii (1.32 Å for H, and at least 2.4 Å for metals) and no surface tensions. The values in a vacuum are on the same structures. There most ions with two or more negative charges don't bind their last electrons, which only the basis holds in. CCSD(T) is a composite estimate of its basis limit in a vacuum, with ωB97M-V's solvation energy added: Hartree–Fock in quadruple zeta, MP2's correlation extrapolated from triple and quadruple zeta (both by PySCF), and Psi4's DLPNO-CCSD(T) less its local MP2 in triple zeta, with its normal cut-offs, but for a tight one on pairs and looser ones on triples. The bases are jun-cc-pV(n+d)Z for H, B to F and Al to Cl, cc-pwCVnZ for the d block, and aug-cc-pwCVnZ less its highest diffuse shell for the heavier p block, with core potentials from Cu on. The d block's outer cores and the heavier p block's d shells are correlated, and other cores are frozen. On 14 small reactions of ours, the local approximation was 0.014 eV (0.6% of their mean size) from canonical CCSD(T) on average, and at most 0.04 eV (3%), and bound every complex a little too weakly.", "charges_and_bond_orders": "Charges, Wiberg's bond orders (both in intrinsic atomic orbitals) and frontier levels are ωB97M-V's in SMD. Atoms are numbered by their lines in that point's own structure, and angles are in degrees.", "free_energies": "A free energy adds to each method's energy the zero-point and thermal terms of a rigid rotor and harmonic oscillator, with Grimme's free-rotor entropy for soft modes, at 1 mol/L. Each state is the lowest arrangement that was found for it, with no symmetry number or entropy of conformers, so values are for one bond. Changes of conformer and of hydrogen bonds, the moves of protons away from an intermediate's centre or within the reactants' and products' complexes, and a metal's uptake of water are all taken to be fast.", "barriers_and_rates": "The barrier is the largest rise in free energy along the path, from the separate reactants, their complex, or any intermediate that is reached before that rise's top. B3LYP-D4, with estimated thermal terms, judges which minima off the path are so reached. But where such a minimum seemed deep enough to raise the barrier, and its way in lay within about 30 kJ/mol of that top, ωB97M-V at 25 °C settles it for all methods. Every method's barrier is along the path that is lowest by ωB97M-V, which needn't be its own lowest. Rates are Eyring's, with no tunnelling or recrossing. The continuum is that of pure water at 25 °C at every temperature, which is a rough stand-in for a hot or concentrated bath, and its own entropy is counted in the energy. Bringing molecules together costs a gas's entropy here, so a barrier from the separate reactants probably grows too fast with temperature, by roughly 15 kJ/mol in 100 K, and these rates give no reliable activation energy."}, "known_errors": "These calculations missed their check against measurements, in every method. On 31 measured rates of molecules in water, ωB97M-V's barriers are 13 kJ/mol (17%) off on average, which is over a hundredfold in rate. It orders 49 of 53 clearly different pairs of molecules' rates rightly, but its differences are about as far off as the measured ones are large. Against 19 etch rates of Si, Ge and their compounds, each taken as one site's barrier, it's 27 kJ/mol (30%) off, and orders only 16 of 21 clear pairs rightly, so it doesn't predict selectivities. Its 22 activation energies are 30 kJ/mol (51%) too low on average. No molecule tested an oxidation, fluoride's attack on Si, or any bond of Si or Ge but Si–O, and nothing tested HfO₂, ZrO₂, a low-k film or any III–V compound but AlN. For Si–O bonds, ωB97M-V's barriers are 13 kJ/mol (19%) too high on average for four methylsiloxanes with H₃O⁺ and OH⁻, but 30 (30%) too low against six etch rates of silica. Water's own path also runs in such a bath, so a barrier above water's doesn't mean that this etchant slows the step. In our own tests, three new searches in place of the one, with an earlier and less thorough way of following them up, moved 102 barriers by 4 kJ/mol (6%) on average, 13 of them by over 10, and by at most 26. Converging and vibrating the structures again in a triple-zeta basis on every atom moved 21 smaller cases' barriers by 1.2 kJ/mol (1.4%) on average, and by at most 4. The forces leave out the grid's response. Adding it, on a finer grid, moved 34 structures' free energies by 0.3 kJ/mol on average (0.4% of a typical barrier), and by at most 3.", "separate_reactants": {"about": "The zero of every level is the cluster alone at 1 mol/L, and the etchant together with its waters at 1 mol/L, each in the continuum.", "cluster": {"centre": "Si2", "centre's_charge": 1.73, "centre's_neighbours": [{"atoms": "Si2–O5", "group": "O(Si), which leaves", "length_ang": 1.656, "bond_order": 0.71, "charge": -1.01, "hydrogen_bonds_accepted": 0}, {"atoms": "Si2–C1", "group": "CH₃", "length_ang": 1.851, "bond_order": 0.82, "charge": -0.93, "angle_from_the_leaving_atom": 110}, {"atoms": "Si2–C3", "group": "CH₃", "length_ang": 1.852, "bond_order": 0.81, "charge": -0.93, "angle_from_the_leaving_atom": 107}, {"atoms": "Si2–O4", "group": "OH", "length_ang": 1.665, "bond_order": 0.75, "charge": -0.91, "hydrogen_bonds_accepted": 0, "angle_from_the_leaving_atom": 109}], "highest_filled_eV": -10.404, "lowest_empty_eV": 0.868}, "etchant_with_its_waters": {"molecules": "NH₃ + 4 H₂O", "highest_filled_eV": -10.638, "imaginary_modes_counted_as_real_per_cm": ["34i"]}}, "mechanism": "associative: the centre takes a new group, and the bond breaks afterwards", "lowest_path_found": [{"point": "the reactants' complex", "molecules": "Si₂C₂H₉O₂⁻ + NH₄⁺ + 4 H₂O", "free_energy_at_25_C_kJ_per_mol": {"ωB97M-V": 28.2, "PBE0-D3(BJ)": 16.5, "r²SCAN-D4": 14.4, "LC-ωPBE-D3(BJ)": 23.9, "ωB97M-V in C-PCM": 30.8}, "energy_without_thermal_terms_by_ωB97M-V_kJ_per_mol": -35.7, "centre": "Si2", "centre's_charge": 1.7, "centre's_neighbours": [{"atoms": "Si2–O5", "group": "O(Si), which leaves", "length_ang": 1.683, "bond_order": 0.67, "charge": -1.02, "hydrogen_bonds_accepted": 0}, {"atoms": "Si2–C1", "group": "CH₃", "length_ang": 1.865, "bond_order": 0.78, "charge": -0.93, "angle_from_the_leaving_atom": 106}, {"atoms": "Si2–C3", "group": "CH₃", "length_ang": 1.866, "bond_order": 0.78, "charge": -0.93, "angle_from_the_leaving_atom": 106}, {"atoms": "Si2–O4", "group": "O", "length_ang": 1.616, "bond_order": 0.89, "charge": -1.01, "hydrogen_bonds_accepted": 3, "angle_from_the_leaving_atom": 109}], "imaginary_modes_counted_as_real_per_cm": ["8i"]}, {"point": "saddle 1", "what": "Between the two ends of its descents, Si2–O10 forms and H29 moves from O10 to N8.", "unstable_mode_per_cm": "866i", "that_mode_mostly_changes": ["O10–H29", "N8–H29"], "free_energy_at_25_C_kJ_per_mol": {"ωB97M-V": 79.8, "PBE0-D3(BJ)": 76.5, "r²SCAN-D4": 69.1, "LC-ωPBE-D3(BJ)": 78.9, "ωB97M-V in C-PCM": 82.8}, "energy_without_thermal_terms_by_ωB97M-V_kJ_per_mol": 16.2, "note": "By ωB97M-V, with the thermal terms, it lies under a neighbouring minimum, and so is no barrier from that side.", "centre": "Si2", "centre's_charge": 1.65, "centre's_neighbours": [{"atoms": "Si2–O5", "group": "O(Si), which leaves", "length_ang": 1.781, "bond_order": 0.53, "charge": -1.01, "hydrogen_bonds_accepted": 1}, {"atoms": "Si2–C1", "group": "CH₃", "length_ang": 1.877, "bond_order": 0.8, "charge": -0.9, "angle_from_the_leaving_atom": 95}, {"atoms": "Si2–C3", "group": "CH₃", "length_ang": 1.879, "bond_order": 0.81, "charge": -0.9, "angle_from_the_leaving_atom": 97}, {"atoms": "Si2–O4", "group": "OH", "length_ang": 1.705, "bond_order": 0.69, "charge": -0.87, "hydrogen_bonds_accepted": 1, "angle_from_the_leaving_atom": 89}, {"atoms": "Si2–O10", "group": "OH₂", "length_ang": 2.051, "bond_order": 0.34, "charge": -0.82, "hydrogen_bonds_accepted": 0, "angle_from_the_leaving_atom": 171}], "other_changing_bonds": [{"atoms": "N8–H29", "length_ang": 1.294, "bond_order": 0.44}, {"atoms": "O10–H29", "length_ang": 1.214, "bond_order": 0.43}]}, {"point": "intermediate 1", "what": "an adduct", "molecules": "Si₂C₂H₁₁O₃⁻ + NH₄⁺ + 3 H₂O", "free_energy_at_25_C_kJ_per_mol": {"ωB97M-V": 81.0, "PBE0-D3(BJ)": 78.7, "r²SCAN-D4": 73.3, "LC-ωPBE-D3(BJ)": 80.7, "ωB97M-V in C-PCM": 83.4}, "energy_without_thermal_terms_by_ωB97M-V_kJ_per_mol": 4.1, "centre": "Si2", "centre's_charge": 1.65, "centre's_neighbours": [{"atoms": "Si2–O5", "group": "O(Si), which leaves", "length_ang": 1.952, "bond_order": 0.4, "charge": -1.02, "hydrogen_bonds_accepted": 1}, {"atoms": "Si2–C1", "group": "CH₃", "length_ang": 1.884, "bond_order": 0.79, "charge": -0.9, "angle_from_the_leaving_atom": 89}, {"atoms": "Si2–C3", "group": "CH₃", "length_ang": 1.886, "bond_order": 0.79, "charge": -0.9, "angle_from_the_leaving_atom": 91}, {"atoms": "Si2–O4", "group": "OH", "length_ang": 1.802, "bond_order": 0.53, "charge": -0.9, "hydrogen_bonds_accepted": 1, "angle_from_the_leaving_atom": 172}, {"atoms": "Si2–O11", "group": "OH", "length_ang": 1.719, "bond_order": 0.67, "charge": -0.88, "hydrogen_bonds_accepted": 1, "angle_from_the_leaving_atom": 85}]}, {"point": "saddle 2", "what": "Between the two ends of its descents, Si2–O5 breaks.", "unstable_mode_per_cm": "128i", "that_mode_mostly_changes": ["Si2–O5"], "free_energy_at_25_C_kJ_per_mol": {"ωB97M-V": 83.8, "PBE0-D3(BJ)": 80.7, "r²SCAN-D4": 75.8, "LC-ωPBE-D3(BJ)": 84.2, "ωB97M-V in C-PCM": 85.8}, "energy_without_thermal_terms_by_ωB97M-V_kJ_per_mol": 8.2, "centre": "Si2", "centre's_charge": 1.67, "centre's_neighbours": [{"atoms": "Si2–O5", "group": "O(Si), which leaves", "length_ang": 2.208, "bond_order": 0.26, "charge": -1.04, "hydrogen_bonds_accepted": 1}, {"atoms": "Si2–C1", "group": "CH₃", "length_ang": 1.872, "bond_order": 0.8, "charge": -0.9, "angle_from_the_leaving_atom": 85}, {"atoms": "Si2–C3", "group": "CH₃", "length_ang": 1.874, "bond_order": 0.81, "charge": -0.9, "angle_from_the_leaving_atom": 87}, {"atoms": "Si2–O4", "group": "OH", "length_ang": 1.751, "bond_order": 0.59, "charge": -0.9, "hydrogen_bonds_accepted": 1, "angle_from_the_leaving_atom": 171}, {"atoms": "Si2–O11", "group": "OH", "length_ang": 1.699, "bond_order": 0.69, "charge": -0.88, "hydrogen_bonds_accepted": 1, "angle_from_the_leaving_atom": 79}]}, {"point": "the products' complex", "molecules": "SiC₂H₈O₂ + SiH₃O⁻ + NH₄⁺ + 3 H₂O", "free_energy_at_25_C_kJ_per_mol": {"ωB97M-V": 32.0, "PBE0-D3(BJ)": 19.3, "r²SCAN-D4": 14.2, "LC-ωPBE-D3(BJ)": 28.7, "ωB97M-V in C-PCM": 32.8}, "energy_without_thermal_terms_by_ωB97M-V_kJ_per_mol": -40.0, "centre": "Si2", "centre's_charge": 1.7, "centre's_neighbours": [{"atoms": "Si2–O5", "group": "O(Si), which leaves", "length_ang": 3.617, "bond_order": 0, "charge": -1.03, "hydrogen_bonds_accepted": 3}, {"atoms": "Si2–C1", "group": "CH₃", "length_ang": 1.856, "bond_order": 0.82, "charge": -0.92}, {"atoms": "Si2–C3", "group": "CH₃", "length_ang": 1.855, "bond_order": 0.82, "charge": -0.92}, {"atoms": "Si2–O4", "group": "OH", "length_ang": 1.671, "bond_order": 0.73, "charge": -0.91, "hydrogen_bonds_accepted": 1}, {"atoms": "Si2–O10", "group": "OH", "length_ang": 1.659, "bond_order": 0.76, "charge": -0.92, "hydrogen_bonds_accepted": 1}]}], "barrier": {"at_25_C_kJ_per_mol": {"ωB97M-V": 83.8, "PBE0-D3(BJ)": 80.7, "r²SCAN-D4": 75.8, "LC-ωPBE-D3(BJ)": 84.2, "ωB97M-V in C-PCM": 85.8}, "range_over_the_methods_kJ_per_mol": 10.0, "that_range_as_percent_of_ωB97M-V's_barrier": 12, "by_ωB97M-V_it_runs": "from the separate reactants to saddle 2", "its_parts_by_ωB97M-V_kJ_per_mol": {"energy_in_a_vacuum": 9.1, "the_continuum": -0.9, "zero_point_energy": 15.7, "thermal_enthalpy": -5.2, "minus_T_times_entropy": 65.2}, "the_same_rise_by_the_structures'_B3LYP-D4_kJ_per_mol": 89.2}, "rates": [{"celsius": 25, "barrier_by_ωB97M-V_kJ_per_mol": 83.8, "log10_of_the_rate_per_second_with_1_mol_per_L_of_etchant": {"ωB97M-V": -1.9, "PBE0-D3(BJ)": -1.4, "r²SCAN-D4": -0.5, "LC-ωPBE-D3(BJ)": -2.0, "ωB97M-V in C-PCM": -2.2}, "log10_of_the_dilute_rate_constant_from_the_separate_reactants_by_ωB97M-V_L_per_mol_s": -1.9}, {"celsius": 80, "barrier_by_ωB97M-V_kJ_per_mol": 95.8, "log10_of_the_rate_per_second_with_1_mol_per_L_of_etchant": {"ωB97M-V": -1.3, "PBE0-D3(BJ)": -0.8, "r²SCAN-D4": -0.1, "LC-ωPBE-D3(BJ)": -1.4, "ωB97M-V in C-PCM": -1.6}}], "net_reaction": {"about": "That bond's reaction with the neutral reagent, between separate molecules in the continuum with no explicit water, each at 1 mol/L but for water, which is pure. Against eight measured equilibria, ωB97M-V's net reactions are 28 kJ/mol (109%) too favourable for the four in which HF replaces a borate's OH, and 6 (47%) off on average for the rest.", "smiles": "C[Si](C)(O)O[SiH3] + O >> C[Si](C)(O)O + O[SiH3]", "free_energy_at_25_C_kJ_per_mol": {"ωB97M-V": 6.8, "PBE0-D3(BJ)": 7.6, "r²SCAN-D4": 6.5, "LC-ωPBE-D3(BJ)": 8.9, "CCSD(T)": 8.8, "ωB97M-V in C-PCM": 7.4}, "energy_without_thermal_terms_by_ωB97M-V_kJ_per_mol": 20.9}, "starts_in_the_search": 11260, "series": ["Si–OSiH₃, with OH or CH₃ on the centre, in which what changes is the number of CH₃ groups on the centre", "Si(CH₃)₂(OH)–OSiH₃ with each etchant"], "structures_ang": {"the separate cluster": ["C 1.816 -0.367 -0.385", "Si -0.008 -0.113 -0.574", "C -0.929 -1.588 -1.212", "O -0.174 1.186 -1.602", "O -0.674 0.280 0.891", "Si -0.570 1.307 2.169", "H 2.277 -0.633 -1.350", "H 2.020 -1.183 0.328", "H 2.305 0.546 -0.009", "H -0.834 -2.437 -0.515", "H -0.529 -1.900 -2.190", "H -2.001 -1.363 -1.333", "H -1.065 1.419 -1.903", "H 0.836 1.416 2.635", "H -1.414 0.773 3.263", "H -1.056 2.657 1.786"], "the reactants' complex": ["C -2.587 -1.738 0.740", "Si -1.867 -0.255 -0.131", "C -2.514 -0.121 -1.876", "O -0.252 -0.251 -0.085", "O -2.442 1.098 0.688", "Si -1.826 2.398 1.469", "O 3.393 0.710 0.813", "N 1.374 1.590 -1.037", "O 1.169 -2.097 -1.289", "O 3.783 -1.424 -0.920", "O 1.157 -0.288 2.136", "H -2.239 -1.787 1.785", "H -2.279 -2.670 0.237", "H -3.690 -1.705 0.747", "H -2.120 0.782 -2.371", "H -3.615 -0.069 -1.895", "H -2.205 -0.996 -2.472", "H 0.633 0.867 -0.710", "H -1.046 1.986 2.667", "H -0.930 3.186 0.582", "H -2.952 3.260 1.903", "H 2.657 0.378 1.380", "H 3.621 -0.063 0.244", "H 1.621 1.437 -2.019", "H 2.215 1.451 -0.437", "H 1.019 2.544 -0.926", "H 0.590 -1.420 -0.814", "H 0.938 -2.951 -0.895", "H 2.843 -1.721 -1.043", "H 4.242 -2.189 -0.542", "H 0.746 0.336 2.752", "H 0.564 -0.279 1.320"], "saddle 1": ["C -0.288 0.133 1.598", "Si 0.445 0.975 0.091", "C 1.290 2.643 0.281", "O 0.650 0.092 -1.354", "O -1.110 1.588 -0.523", "Si -1.500 2.699 -1.657", "O -0.327 -3.637 -0.035", "N 2.152 -2.355 1.046", "O -3.156 -0.216 -0.286", "O 2.245 0.099 0.540", "O -1.340 -1.765 -1.757", "H -0.490 -0.928 1.373", "H 0.405 0.159 2.453", "H -1.238 0.597 1.902", "H 0.562 3.444 0.485", "H 1.818 2.902 -0.653", "H 2.037 2.649 1.090", "H 1.514 -0.338 -1.418", "H -0.437 2.843 -2.688", "H -1.722 4.038 -1.046", "H -2.759 2.288 -2.331", "H -0.961 -3.723 0.692", "H -0.737 -2.977 -0.652", "H 1.293 -2.788 0.667", "H 2.160 -2.516 2.057", "H 2.956 -2.850 0.652", "H -3.213 -0.522 0.631", "H -2.440 0.467 -0.282", "H 2.206 -1.088 0.792", "H 2.677 0.520 1.298", "H -0.613 -1.100 -1.692", "H -2.080 -1.334 -1.274"], "intermediate 1": ["C 0.409 1.288 -0.971", "Si 0.901 -0.496 -0.617", "C 2.692 -1.057 -0.798", "O 0.371 -1.002 -2.264", "O 1.226 0.010 1.240", "Si 2.396 -0.248 2.333", "O -2.817 -1.098 -0.674", "N -0.805 1.522 2.222", "O -1.989 -0.186 -3.167", "O -3.227 1.090 0.861", "O -0.222 -1.612 0.052", "H 0.997 2.008 -0.384", "H 0.517 1.531 -2.039", "H -0.653 1.438 -0.713", "H 2.927 -1.866 -0.085", "H 2.920 -1.427 -1.809", "H 3.381 -0.225 -0.579", "H 0.436 -1.957 -2.407", "H 3.688 0.404 1.975", "H 2.684 -1.696 2.549", "H 1.967 0.318 3.645", "H -0.949 1.303 3.213", "H -2.684 -0.784 -1.599", "H -1.700 1.362 1.696", "H -0.541 2.509 2.142", "H -0.023 0.917 1.830", "H -2.221 -0.737 -3.929", "H -1.078 -0.498 -2.882", "H -3.109 0.302 0.263", "H -3.419 1.831 0.266", "H -0.175 -1.599 1.019", "H -1.901 -1.345 -0.391"], "saddle 2": ["C 0.106 1.564 -0.445", "Si 0.937 -0.053 -0.890", "C 2.803 -0.143 -1.040", "O 0.490 0.005 -2.582", "O 1.218 -0.287 1.287", "Si 2.489 -0.643 2.215", "O -2.572 -1.345 -1.197", "N -1.020 0.276 2.601", "O -2.073 0.488 -3.240", "O -3.342 0.069 0.986", "O 0.119 -1.518 -0.620", "H 0.627 2.086 0.370", "H 0.057 2.231 -1.320", "H -0.929 1.376 -0.117", "H 3.186 -1.107 -0.670", "H 3.130 -0.029 -2.086", "H 3.282 0.652 -0.447", "H 0.784 -0.756 -3.105", "H 2.072 -0.764 3.647", "H 3.565 0.394 2.178", "H 3.145 -1.937 1.855", "H -0.118 0.042 2.053", "H -2.542 -0.700 -1.941", "H -1.126 -0.373 3.387", "H -0.955 1.228 2.975", "H -1.863 0.209 1.986", "H -2.275 1.399 -2.980", "H -1.107 0.367 -3.025", "H -3.096 -0.433 0.162", "H -3.617 0.944 0.674", "H 0.242 -1.760 0.313", "H -1.617 -1.483 -0.983"], "the products' complex": ["C -1.295 0.579 -2.446", "Si -1.677 0.029 -0.714", "C -3.389 -0.644 -0.477", "O -1.445 1.386 0.233", "O 1.886 -0.557 -0.493", "Si 2.728 -1.030 -1.789", "O 2.461 -0.879 2.067", "N 1.343 1.979 0.084", "O -1.597 0.912 2.907", "O -0.627 -1.163 -0.235", "O -0.228 -1.408 2.514", "H -1.969 1.391 -2.762", "H -1.407 -0.258 -3.155", "H -0.258 0.948 -2.515", "H -3.546 -1.544 -1.094", "H -3.557 -0.920 0.577", "H -4.147 0.104 -0.760", "H -1.552 1.275 1.214", "H 3.923 -1.853 -1.425", "H 3.238 0.129 -2.585", "H 1.908 -1.859 -2.723", "H 2.319 -0.805 1.076", "H 3.041 -1.646 2.186", "H 0.306 1.968 0.176", "H 1.620 2.641 -0.647", "H 1.765 2.265 0.972", "H -1.078 1.545 3.426", "H -1.053 0.081 2.886", "H 0.360 -0.967 -0.368", "H 1.651 0.980 -0.174", "H 0.745 -1.247 2.487", "H -0.468 -1.432 1.559"]}, "run_times": ["search by a learned potential (OrbMol-v2) plus a model of solvation (32 atoms): 1,462 s on 32 vCPUs (AMD EPYC).", "convergence of saddles, with the descents to their ends, by B3LYP-D4 in C-PCM water, in PySCF, 2 runs (32 atoms): 823 to 868 s each on 8 vCPUs (AMD EPYC, Intel Xeon).", "relaxation of the lowest candidates by B3LYP-D4 in C-PCM water, in PySCF, 3 runs (32 atoms): 406 to 722 s each on 8 vCPUs (Intel Xeon).", "vibrations by B3LYP-D4 in C-PCM water, in PySCF, 5 runs (32 atoms): 497 to 1,208 s each on 32 vCPUs (AMD EPYC, Intel Xeon).", "search by a learned potential (OrbMol-v2) plus a model of solvation, 3 runs (13 to 16 atoms): 90 to 433 s each on 16 vCPUs (AMD EPYC, Intel Xeon).", "relaxation of the lowest candidates by B3LYP-D4 in C-PCM water, in PySCF, 5 runs (3 to 16 atoms): 17 to 162 s each on 4 vCPUs (AMD EPYC).", "vibrations by B3LYP-D4 in C-PCM water, in PySCF (16 atoms): 156 s on 16 vCPUs (AMD EPYC).", "vibrations by B3LYP-D4 in C-PCM water, in PySCF, 4 runs (3 to 16 atoms): 7 to 267 s each on 4 vCPUs (AMD EPYC).", "search by a learned potential (OrbMol-v2) plus a model of solvation, 2 runs (3 to 6 atoms): 10 to 18 s each on 4 vCPUs (AMD EPYC).", "def2-TZVPD single points in PySCF, in four functionals in SMD water, and in ωB97M-V also in C-PCM and a vacuum, 10 runs (3 to 32 atoms): 18 to 1,372 s each on 4 vCPUs (AMD EPYC, Intel Xeon)."]}